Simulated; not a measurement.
{"formula": "La2FeNiSi4", "space_group": "Amm2", "property": "altermagnetism and spin splitting", "method": {"name": "r²SCAN", "program": "dft", "known_error": "Its classing of a given order agreed with a second analysis for all 137 antiferromagnets in our tests, so it is as sure as the calculated order and structure."}, "notes": ["The remaining notes are on the crystal's structure and ground state.", "r²SCAN puts the magnetic metals Cr, Fe and Co too low in energy beside many of their compounds, so one that has been made can seem unstable, most of all where that element is among its competing phases.", "r²SCAN can give a metal moments that are too large, or that the real one lacks, and can choose the wrong order."], "values": {"is_altermagnet": false, "largest_spin_moment_within_a_sphere_μB": 2.08}, "structure": {"cell": {"a": 4.085, "b": 4.226, "c": 16.977}, "sites": [["La", "2a", 0, 0, 0], ["La", "2b", 0.5, 0, 0.2125], ["Fe", "2a", 0, 0, 0.3558], ["Ni", "2b", 0.5, 0, 0.8564], ["Si", "2a", 0, 0, 0.6434], ["Si", "2a", 0, 0, 0.7926], ["Si", "2b", 0.5, 0, 0.4198], ["Si", "2b", 0.5, 0, 0.5679]], "relaxed_in": "r²SCAN", "starting_structure": "a calculated one from the Open Quantum Materials Database"}, "ground_state": {"method": "r²SCAN", "program": "dft", "energy_above_hull_meV_per_atom": 38, "magnetic_order": "antiferromagnetic"}, "notes_on_the_results": {"notes": ["In the calculated order, spins are opposed in all of the Fe–Fe pairs at 4.08 Å and in all at 4.23 Å. The real crystal's pattern can be another.", "It isn't an altermagnet, since a translation takes one spin's atoms to the other's, which makes the two spins' bands the same at every k-point. None of the orders that were searched is one."]}}